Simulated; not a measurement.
{"formula": "Pt5Au3", "space_group": "Cmmm", "property": "relaxed structure and formation energy", "method": {"name": "r²SCAN", "program": "our DFT code", "known_error": "On alloys and other crystals with few anions or none in our tests, it missed measured formation enthalpies by 0.05 eV per atom and volumes by 1.5% on average. Its competing phases and elements may have used any of our builds. Put on one zero, their energies agreed within 0.13 meV per atom in nine of ten, but about one magnetic run in fifty ended in another state."}, "notes": ["The values with spin–orbit coupling rest on a further run, with no atom moved. All the others leave it out. In our tests on six compounds, our DFT code and VASP differed by 0.01 eV per atom on average in the coupling's effect on the formation energy.", "The hull is built from a list of measured and predicted phases of these elements, in the same method. Most of those were relaxed by a learned potential and then loosely by DFT, which in a few left the potential's cell as it was.", "In our tests the cohesive energies of 22 transition metals missed by 0.4 eV per atom on average, and a compound carries its elements' errors in proportion.", "The states at the Fermi level are averaged over about 0.1 eV.", "A label such as Pt1 counts that element's sites, in the structure's order.", "The formation energy is relative to fcc Pt and fcc Au.", "Our list of phases has no other structure of this formula, so none was compared."], "values": {"formation_energy_eV_per_atom": 0.067, "energy_above_hull_meV_per_atom": 67, "cohesive_energy_eV_per_atom": 4.77, "band_gap_eV": 0.0, "states_at_fermi_level_per_eV_per_atom": 0.88, "unenhanced_sommerfeld_coefficient_mJ_per_K2_per_mol_of_atoms": 2.08, "density_g_per_cm3": 20.24, "volume_Å3_per_atom": 16.07, "magnetic_order": "none", "formation_energy_with_spin_orbit_eV_per_atom": 0.057, "band_gap_with_spin_orbit_eV": 0.0, "states_at_fermi_level_with_spin_orbit_per_eV_per_atom": 0.86, "dimensions_of_bonding": 3, "is_polar": false, "nearest_neighbours_Å": {"Pt–Pt": 2.78, "Au–Au": 2.8}, "neighbours": {"Pt1": "8 Pt (4 at 2.78 and 4 at 2.85 Å) and 4 Au at 2.83 Å [cuboctahedron]", "Pt2": "6 Pt (4 at 2.82 and 2 at 2.85 Å) and 6 Au (4 at 2.83 and 2 at 2.85 Å) [cuboctahedron]", "Pt3": "6 Pt (2 at 2.78 and 4 at 2.82 Å) and 6 Au (2 at 2.82 and 4 at 2.88 Å) [cuboctahedron]", "Au1": "4 Au at 2.80 Å and 8 Pt (4 at 2.85 and 4 at 2.88 Å) [cuboctahedron]", "Au2": "2 Au at 2.80 Å and 10 Pt (2 at 2.82, 6 at 2.83 and 2 at 2.88 Å) [cuboctahedron]"}, "lowest_mixture_of_other_formulas": [{"formula": "Pt", "share_of_atoms": 0.625}, {"formula": "Au", "share_of_atoms": 0.375}], "energy_above_that_mixture_meV_per_atom": 67}, "structure": {"cell": {"a": 8.104, "b": 8.01, "c": 3.96}, "sites": [["Pt", "2a", 0, 0, 0], ["Pt", "4e", 0.25, 0.25, 0], ["Pt", "4h", 0.2411, 0, 0.5], ["Au", "2b", 0.5, 0, 0], ["Au", "4j", 0, 0.2531, 0.5]], "relaxed_in": "r²SCAN", "before_relaxation": {"source": "a guess, made by putting other elements into a known structure and scaling its cell", "space_group": "Cmmm", "cell": {"a": 7.673, "b": 8.334, "c": 4.137}, "sites": [["Pt", "2a", 0, 0, 0], ["Pt", "4e", 0.25, 0.25, 0], ["Pt", "4h", 0.2672, 0, 0.5], ["Au", "2b", 0.5, 0, 0], ["Au", "4j", 0, 0.2398, 0.5]]}}, "notes_on_the_results": {"notes": ["DFT reaches this structure both by itself and after a learned potential has taken the relaxation's first steps. No distortion of lower symmetry was looked for, except any that an order of spins or orbitals brings, so the crystal may be unstable against one.", "No lower state came from starting with parallel or opposed spins."]}, "run_times": {"relaxation_and_ground_state": ["The learned potential PET-MAD, first guess at the structure, which DFT may not use (8 atoms): 14 s on 4 vCPUs (AMD EPYC).", "Our DFT code, r²SCAN single point, 12 runs (8 atoms): from 10 s (252 k-points, light settings) to 47 s (252 k-points, spin-polarised, light settings) on 4 vCPUs (AMD EPYC), summing to 3.9 min.", "Our DFT code, r²SCAN single point, 2 runs (16 atoms, spin-polarised, light settings): 15 s (126 k-points) and 18 s (144 k-points) on 16 vCPUs (AMD EPYC).", "Our DFT code, r²SCAN relaxation, 2 runs (8 atoms): 9 s (300 k-points, 6 steps) and 11 s (700 k-points, 4 steps) on 16 vCPUs (AMD EPYC).", "Our DFT code, r²SCAN relaxation (8 atoms, 120 k-points, 6 steps): 17 s on 4 vCPUs (AMD EPYC).", "Our DFT code, r²SCAN single point with band energies (8 atoms, 350 k-points, bands at 274 k-points): 12 s on 16 vCPUs (AMD EPYC).", "Our DFT code, r²SCAN single point with density of states (8 atoms, 200 k-points, 1,600-point k-mesh for the density of states): 11 s on 16 vCPUs (AMD EPYC).", "Our DFT code, r²SCAN+SOC single point with density of states (8 atoms, 200 k-points, 1,600-point k-mesh for the density of states): 27 s on 16 vCPUs (AMD EPYC).", "Together these used 45 vCPU-minutes."]}}